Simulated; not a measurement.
{"series": "Co(PF3)4* → Co(PF3)3* + PF3*, on the clean faces of conductors", "what_changes": "the face", "about": "These values are gathered from the members' own records, and the series may have further members that aren't given here. A pair of members is compared in the methods that have both. The methods disagree on it if two put it in opposite orders, each by more than any stated margin, and it's otherwise too close to tell if one is within that margin. Signs are counted likewise. A percentage is null where the mean size is within the margin. Agreement between methods doesn't show that they're right.", "quantities": [{"quantity": "the reaction's energy, in eV", "methods_and_checks": ["Plane-wave PAW DFT. rev-vdW-DF2 made the structures and vibrations, from starts that learned potentials proposed, and r²SCAN+rVV10, optB88-vdW and RPBE are single points on those structures. optB88-vdW is close kin to rev-vdW-DF2, so their agreement shows little, and RPBE has no dispersion, so it binds large fragments too weakly. A star marks what is adsorbed. Each fragment is alone in its cell on a clean face, where a film that grows is crowded and rough. Energies are electronic, with no zero-point energy unless they say so. Against 9 binding energies of H, O and small molecules on Ru, Rh and Ir, derived from measurements, the mean absolute error was 0.33 eV (29% of the mean size) in rev-vdW-DF2, 0.49 (43%) in r²SCAN+rVV10, 0.33 (29%) in optB88-vdW and 0.29 (25%) in RPBE. In rev-vdW-DF2, all of them were too strong. RPBE's error is mostly that of NH₃ and two alkanes, which it binds too weakly or not at all. In rev-vdW-DF2, 7 differences between them of over 0.2 eV (0.61 on average) were 25% off, and 100% had the right sign. So rev-vdW-DF2 missed our pass mark (0.2 eV and 25%, with differences under 50% off and 85% right in sign). Trends between faces are barely tested. No measured case had a halogen, a precursor or a large ligand, or was on Mo or a compound. In all 26 whole reactions that were checked against tabulated enthalpies (of metal halides, carbonyls and RuO₄), all four methods put the way from the gaseous precursor to the film too far uphill, by a mean 1.6 to 1.9 eV a molecule (47% to 57% of the mean size). Their spread doesn't show this error, and how it's shared among the steps is unknown."], "members": [{"member": "Co(0001)", "note": "Co(PF3)3* has a ligand that touches its Co only by another atom than the usual P, which is 3.38 Å away. Co(PF3)3* has a ligand that touches its Co only by another atom than the usual P, which is 3.38 Å away. Co(PF3)3* has a ligand that touches its Co only by another atom than the usual P, which is 2.81 Å away. Co(PF3)3* changes the cell's moment by -1.2 μB in rev-vdW-DF2, but by +2.4 in r²SCAN+rVV10, so their magnetic states may differ. Co(PF3)3* is 0.17 eV higher in rev-vdW-DF2 in the lowest pose found with no bond past the usual limit.", "rev-vdW-DF2": -1.74, "r²SCAN+rVV10": -1.83, "optB88-vdW": -1.69, "RPBE": -1.85}, {"member": "CoAl(110)", "rev-vdW-DF2": -1.39, "r²SCAN+rVV10": -1.43, "optB88-vdW": -1.44, "RPBE": -1.92}, {"member": "CoSi(100)", "rev-vdW-DF2": -2.46, "r²SCAN+rVV10": -2.76, "optB88-vdW": -2.27, "RPBE": -1.92}, {"member": "CoSi₂(110)", "rev-vdW-DF2": -2.9, "r²SCAN+rVV10": -3.31, "optB88-vdW": -2.71, "RPBE": -2.54}, {"member": "CoSi₂(111)", "note": "Co(PF3)4* moves an atom of the slab by 0.82 Å, so it doesn't simply lie on the face as that was cut.", "rev-vdW-DF2": -1.87, "r²SCAN+rVV10": -2.23, "optB88-vdW": -1.66, "RPBE": -1.42}], "agreement": {"margin": 0.05, "all methods but RPBE": {"on_each_member's_sign": {"agree": 5, "disagree": 0}, "on_each_pair's_order": {"agree": 9, "disagree": 0, "too_close_to_tell": 1}}, "all methods": {"on_each_member's_sign": {"agree": 5, "disagree": 0}, "on_each_pair's_order": {"agree": 6, "disagree": 3, "too_close_to_tell": 1}}, "r²SCAN+rVV10 against rev-vdW-DF2": {"on_each_member's_sign": {"agree": 5, "disagree": 0}, "on_each_pair's_order": {"agree": 10, "disagree": 0}, "mean_difference": -0.24, "mean_absolute_difference_as_percent_of_the_mean_size": 11.6, "mean_absolute_difference_in_changes_between_members_as_percent_of_their_mean_size": 27.0}, "optB88-vdW against rev-vdW-DF2": {"on_each_member's_sign": {"agree": 5, "disagree": 0}, "on_each_pair's_order": {"agree": 9, "disagree": 0, "too_close_to_tell": 1}, "mean_difference": 0.118, "mean_absolute_difference_as_percent_of_the_mean_size": 6.7, "mean_absolute_difference_in_changes_between_members_as_percent_of_their_mean_size": 17.6}, "RPBE against rev-vdW-DF2": {"on_each_member's_sign": {"agree": 5, "disagree": 0}, "on_each_pair's_order": {"agree": 6, "disagree": 3, "too_close_to_tell": 1}, "mean_difference": 0.142, "mean_absolute_difference_as_percent_of_the_mean_size": 19.2, "mean_absolute_difference_in_changes_between_members_as_percent_of_their_mean_size": 72.2}}}, {"quantity": "the barrier, as the rise from the reactants to the highest of them, the top and the products, in eV", "methods_and_checks": ["Plane-wave PAW DFT. rev-vdW-DF2 made the structures and vibrations, from starts that learned potentials proposed, and r²SCAN+rVV10, optB88-vdW and RPBE are single points on those structures. optB88-vdW is close kin to rev-vdW-DF2, so their agreement shows little, and RPBE has no dispersion, so it binds large fragments too weakly. A star marks what is adsorbed. Each fragment is alone in its cell on a clean face, where a film that grows is crowded and rough. Energies are electronic, with no zero-point energy unless they say so. Against 15 barriers of small molecules on Ru, Rh, Ir and NiAl, derived from measurements (three are those of functionals that match molecular beams, one of them RPBE), the mean absolute error was 0.41 eV (46% of the mean size) in rev-vdW-DF2, 0.50 (55%) in r²SCAN+rVV10, 0.35 (39%) in optB88-vdW and 0.16 (18%) in RPBE. On average rev-vdW-DF2 put the 7 from the gas 0.56 eV (77%) too low, the 5 splittings on the surface 0.29 eV (31%) too low and the 3 recombinations 0.28 eV (22%) too high. In rev-vdW-DF2, 29 differences between them of over 0.2 eV (0.87 on average) were 58% off, and 86% had the right sign. So rev-vdW-DF2 missed our pass mark (0.2 eV and 25%, with differences under 50% off and 85% right in sign). RPBE met it. Trends between faces are barely tested. No measured case had a halogen, a precursor or a large ligand, or was on Mo or a silicide. In all 26 whole reactions that were checked against tabulated enthalpies (of metal halides, carbonyls and RuO₄), all four methods put the way from the gaseous precursor to the film too far uphill, by a mean 1.6 to 1.9 eV a molecule (47% to 57% of the mean size). Their spread doesn't show this error, and how it's shared among the steps is unknown."], "members": [{"member": "Co(0001)", "note": "Co(PF3)3* has a ligand that touches its Co only by another atom than the usual P, which is 3.38 Å away. Co(PF3)3* has a ligand that touches its Co only by another atom than the usual P, which is 3.38 Å away. Co(PF3)3* has a ligand that touches its Co only by another atom than the usual P, which is 2.81 Å away. Co(PF3)3* changes the cell's moment by -1.2 μB in rev-vdW-DF2, but by +2.4 in r²SCAN+rVV10, so their magnetic states may differ. Co(PF3)3* is 0.17 eV higher in rev-vdW-DF2 in the lowest pose found with no bond past the usual limit. The top changes the cell's moment by -1.9 μB in rev-vdW-DF2, but by +1.2 in r²SCAN+rVV10, so their magnetic states may differ.", "rev-vdW-DF2": 0.55, "r²SCAN+rVV10": 0.74, "optB88-vdW": 0.6, "RPBE": 0.78}, {"member": "CoAl(110)", "note": "The top has a moment, but r²SCAN+rVV10 would make the whole slab a magnet. So that method ran without spin, and its energy includes rev-vdW-DF2's change with spin, of -0.01 eV.", "rev-vdW-DF2": 0.31, "r²SCAN+rVV10": 0.39, "optB88-vdW": 0.3, "RPBE": 0.04}, {"member": "CoSi(100)", "note": "On the lowest proposed path DFT couldn't converge this step's saddle, so the barrier is only an estimate, which may be too high or too low. ", "rev-vdW-DF2": 0.22, "r²SCAN+rVV10": 0.1, "optB88-vdW": 0.28, "RPBE": 0.64}, {"member": "CoSi₂(110)", "rev-vdW-DF2": 0.36, "r²SCAN+rVV10": 0.17, "optB88-vdW": 0.45, "RPBE": 0.93}, {"member": "CoSi₂(111)", "note": "The saddle's mode hardly changes the reacting Co–P distance, so it's mainly another motion, such as a turn, a slide or an approach to the slab. Co(PF3)4* moves an atom of the slab by 0.82 Å, so it doesn't simply lie on the face as that was cut.", "rev-vdW-DF2": 0.46, "r²SCAN+rVV10": 0.08, "optB88-vdW": 0.58, "RPBE": 1.01}], "agreement": {"margin": 0.05, "all methods but RPBE": {"on_each_member's_sign": {"agree": 5, "disagree": 0}, "on_each_pair's_order": {"agree": 4, "disagree": 3, "too_close_to_tell": 3}}, "all methods": {"on_each_member's_sign": {"agree": 4, "disagree": 0, "too_close_to_tell": 1}, "on_each_pair's_order": {"agree": 3, "disagree": 6, "too_close_to_tell": 1}}, "r²SCAN+rVV10 against rev-vdW-DF2": {"on_each_member's_sign": {"agree": 5, "disagree": 0}, "on_each_pair's_order": {"agree": 6, "disagree": 2, "too_close_to_tell": 2}, "mean_difference": -0.084, "mean_absolute_difference_as_percent_of_the_mean_size": 50.5, "mean_absolute_difference_in_changes_between_members_as_percent_of_their_mean_size": 174.1}, "optB88-vdW against rev-vdW-DF2": {"on_each_member's_sign": {"agree": 5, "disagree": 0}, "on_each_pair's_order": {"agree": 7, "disagree": 0, "too_close_to_tell": 3}, "mean_difference": 0.062, "mean_absolute_difference_as_percent_of_the_mean_size": 17.4, "mean_absolute_difference_in_changes_between_members_as_percent_of_their_mean_size": 37.0}, "RPBE against rev-vdW-DF2": {"on_each_member's_sign": {"agree": 4, "disagree": 0, "too_close_to_tell": 1}, "on_each_pair's_order": {"agree": 6, "disagree": 3, "too_close_to_tell": 1}, "mean_difference": 0.3, "mean_absolute_difference_as_percent_of_the_mean_size": 107.4, "mean_absolute_difference_in_changes_between_members_as_percent_of_their_mean_size": 246.9}}}]}